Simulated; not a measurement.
{"formula": "ZrRhIn2", "space_group": "I4/mmm", "property": "plasma frequency and Fermi velocity", "method": {"name": "r²SCAN", "program": "The DFT code and BoltzTraP2 26.3.1", "known_error": "In our tests on 28 metals, its plasma frequencies missed the measured ones by 13% in the median and were mostly too high, most of all in the magnets Fe and FeSn, at 1.7 and 2.6 times the measured."}, "notes": ["BoltzTraP2 interpolated the bands from 335 irreducible k-points. The sums over the Fermi surface are at 300 K, without spin–orbit coupling. The plasma frequency is Drude's, unscreened. All electrons are taken to have one mean free path λ, which isn't calculated. Correlations that make electrons heavier are left out."], "values": {"plasma_frequency_eV": 3.41, "rms_fermi_velocity_1e5_m_per_s": 3.62, "resistivity_times_mean_free_path_1e-16_ohm_m2": 17.6, "lowest_plasma_frequency_eV": 3.36, "highest_plasma_frequency_eV": 3.53, "resistivity_times_mean_free_path_along_best_axis_1e-16_ohm_m2": 16.9, "resistivity_times_mean_free_path_along_worst_axis_1e-16_ohm_m2": 19.1}, "structure": {"cell": {"a": 4.383, "c": 16.345}, "sites": [["Zr", "4e", 0, 0, 0.1367], ["Rh", "4d", 0, 0.5, 0.25], ["In", "4c", 0, 0.5, 0], ["In", "4e", 0, 0, 0.3521]], "relaxed_in": "r²SCAN", "starting_structure": "a calculated one from the Alexandria database"}, "ground_state": {"method": "r²SCAN", "program": "dft", "energy_above_hull_meV_per_atom": 52, "magnetic_order": "none"}, "notes_on_the_results": {"notes": ["The plasma frequency is 3.36 eV in the ab plane and 3.53 along c, with a root mean square of 3.41. On their own k-mesh, these sums have 0.67 states per eV and atom at the Fermi level.", "The resistivity times λ is 16.9 × 10⁻¹⁶ Ω m² in the ab plane and 19.1 along c, with a harmonic mean of 17.6."]}, "run_times": {"this_property": ["r²SCAN single point with band energies (8 atoms, 400 k-points, bands at 60 k-points): 14 s on 4 vCPUs (AMD EPYC).", "r²SCAN single point with band energies, 4 runs (8 atoms, 400 k-points): from 7 s (bands at 157 k-points) to 12 s (bands at 320 k-points) on 16 vCPUs (AMD EPYC), summing to 40 s.", "BoltzTraP2, band interpolation and Boltzmann transport, 3 runs (8 atoms, 8 bands): from 4 s (60 irreducible k-points) to 6 s (335 irreducible k-points) on 4 vCPUs (Intel Xeon), summing to 15 s.", "Together these used 13 vCPU-minutes."]}}